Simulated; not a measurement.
{"formula": "Sc2Hf2Sn2C", "space_group": "I4/mmm", "property": "Bader charges", "method": {"name": "r²SCAN, with Bader's analysis of the density", "program": "our DFT code", "known_error": "In our tests on over 100 crystals, our DFT code's and VASP's mean charges of an element differed by 0.01 e in the median, and by about 0.3 e at most, in perchlorates, where our DFT code's match a calculation with all the electrons."}, "notes": ["A Bader charge is not an oxidation state: in a salt it's usually smaller, and in an alloy it also counts how the atoms share the space.", "Our own script averages the atoms' charges, and gives any maximum of the density on a bond between two like atoms of a non-metal or metalloid to those atoms.", "Electrons between the atoms, as in an electride, count as an atom's unless the density has a maximum there.", "The values leave out spin–orbit coupling."], "caution": "The crystal's structure or ground state is in some doubt; see the notes after the results.", "values": {"mean_charges_e": {"Sc": 1.53, "Hf": 1.38, "Sn": -1.77, "C": -2.29}, "mean_basin_volumes_Å3": {"Sc": 12.9, "Hf": 15.3, "Sn": 38.4, "C": 14.4}}, "structure": {"cell": {"a": 4.431, "c": 15.022}, "sites": [["Sc", "4e", 0, 0, 0.1552], ["Hf", "4c", 0, 0.5, 0], ["Sn", "4e", 0, 0, 0.3562], ["C", "2a", 0, 0, 0]], "relaxed_in": "r²SCAN", "starting_structure": "a calculated one from the Alexandria database"}, "ground_state": {"method": "r²SCAN", "program": "our DFT code", "energy_above_hull_meV_per_atom": 80, "magnetic_order": "ferromagnetic", "kind_of_order_is_decided_in_this_method": false}, "notes_on_the_results": {"notes": ["The remaining notes are on the crystal's structure and ground state.", "DFT often gives a metal weak moments that the real one lacks, so this one's may not be real."]}, "run_times": {"this_property": ["Our DFT code, r²SCAN single point with Bader charges (7 atoms, 576 k-points, spin-polarised): 2.3 min on 4 vCPUs (Intel Xeon)."]}}